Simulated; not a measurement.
{"material": "Pd(111) on WC-ended W₂C(110) (ζ-Fe₂N structure)", "family": "metal films on conducting carbides and nitrides", "design": {"metal": "Pd(111)", "substrate": "W2C(110):WC"}, "interface": "Pd(111) on WC-ended W₂C(110) (ζ-Fe₂N structure)", "metal_structure": "fcc", "model": "A clean film on a clean face, at 0 K. It is strained to a common cell with at least six of its atoms to a layer, and never to a smaller one or a multiple of that, even where the two lattices match, so it usually meets the face at many different sites. The work of adhesion is the work to part them, or twice the metal's surface energy if that is less. The contact angle follows from it by the Young–Dupré equation.", "method": "r²SCAN+rVV10 with PAW at 450 eV, in the DFT code. The learned potential PET-MAD searched for the face's reconstruction and the film's placing, and DFT relaxed the lowest that it found, with the ceramic's lower half held and the film's outer layers rigid. There is no dipole correction. Each material's crystal and surface energy, and an insulator's band edges, were calculated once beforehand, and aren't among this design's timed runs.", "check_against_measurements": {"summary": "The work of adhesion was compared with published wetting, mostly read at second hand (Samsonov 1980, Xiao 1996, Nicholas 1998, Frage 2002, and others). Nearly all is of liquid drops, whose works were divided by 0.78, the median ratio of the liquids' measured tensions to the calculated surface energies. Only six pairs on these crystals were scored, too few for a verdict. Changes between Ag, Cu, Co and Ni on TiN were 0.89 J/m² off, against 1.68 for predicting none. The one change of substrate was 2.7 J/m² off, against a single doubtful angle for Co on ZrN, so the least change is supported only for a change of metal. On TiN and TiC, Ag, Cu, Co and Sn came out 0.5 to 1.2 J/m² too high. Pairs that reacted in the laboratory or were disputed were left out, though some are allowed here, such as Co on TiC. The angle was not scored, and the height is unchecked. Those six are all on the rock salt structure. Two that were found later, Cu on Mo₂C and Ag on Ti₂SnC, were missed by 0.1 and 0.2 J/m². The second was calculated to wet fully, so its value is just twice silver's surface energy. The other structures are unchecked, as are films of Sb, Bi and compounds.", "properties": {"work of adhesion": {"bar": "missed, with an error in a change of 1.30 J/m² where at most 0.45 was allowed, on 4 independent changes where 8 were needed", "least_change_taken_as_resolved": "1.5 J/m²"}}}, "known_limit": "The work to part is the strained film's, while the metal's surface energy is the unstrained one. The contact angle, the cap on the work of adhesion and any interface energy therefore mix the two, and may be biased where the strain changes the film's area by over 5%, as it does in this cell. The size of that bias wasn't calculated.", "warnings": ["This face's ending names its highest atoms, or an ionic crystal's highest cation, which needn't make up its whole outer plane."], "work_of_adhesion_J_per_m2": 3.78, "work_to_part_J_per_m2": 4.19, "work_to_part_before_sides_relax_J_per_m2": 5.02, "work_to_part_by_PET_MAD_J_per_m2": 3.53, "given_back_as_sides_relax_J_per_m2": {"film": 0.63, "ceramic": 0.2}, "contact_angle_degrees": 0, "metal_surface_energy_J_per_m2": 1.89, "ceramic_surface_energy_mean_of_both_faces_J_per_m2": 3.34, "first_layer_above_highest_ceramic_atom_angstrom": 1.62, "first_layer_to_nearest_ceramic_atom": {"Pd–W": {"least_angstrom": 2.41, "mean_angstrom": 2.64, "film_atoms": 17, "film_atoms_near_the_least": 13, "near_means_within_angstrom": 0.35}, "Pd–C": {"least_angstrom": 1.99, "mean_angstrom": 2.51, "film_atoms": 17, "film_atoms_near_the_least": 8, "near_means_within_angstrom": 0.35}}, "in_the_top_angstrom_of_a_cell_of_the_bare_face": "2 C and 2 W", "area_angstrom2": 119.7, "film_principal_strains": [0.0621, 0.0107], "angle_as_laid_between_film_shortest_in_plane_bond_and_face_shortest_repeat_degrees": 9.3, "k_mesh": [3, 2, 1], "crystals": ["W₂C is indexed in Pbcn, with a = 4.710 Å, b = 6.064 Å, c = 5.195 Å, as DFT relaxed it. It started from the Materials Project's entry mp-2034, which PET-MAD relaxed first."], "structure_relaxed_by_PET_MAD": {"cell_angstrom": [[-7.679, 0.0, 0.0], [0.0, -15.585, 0.0], [0.0, 0.0, 29.752]], "elements": ["W", "W", "W", "W", "W", "W", "C", "C", "C", "C", "C", "C", "C", "C", "C", "C", "C", "C", "W", "W", "W", "W", "W", "W", "W", "W", "W", "W", "W", "W", "W", "W", "W", "W", "W", "W", "W", "W", "W", "W", "W", "W", "C", "C", "C", "C", "C", "C", "C", "C", "C", "C", "C", "C", "W", "W", "W", "W", "W", "W", "W", "W", "W", "W", "W", "W", "W", "W", "W", "W", "W", "W", "W", "W", "W", "W", "W", "W", "C", "C", "C", "C", "C", "C", "C", "C", "C", "C", "C", "C", "W", "W", "W", "W", "W", "W", "W", "W", "W", "W", "W", "W", "W", "W", "W", "W", "W", "W", "Pd", "Pd", "Pd", "Pd", "Pd", "Pd", "Pd", "Pd", "Pd", "Pd", "Pd", "Pd", "Pd", "Pd", "Pd", "Pd", "Pd", "Pd", "Pd", "Pd", "Pd", "Pd", "Pd", "Pd", "Pd", "Pd", "Pd", "Pd", "Pd", "Pd", "Pd", "Pd", "Pd", "Pd", "Pd", "Pd", "Pd", "Pd", "Pd", "Pd", "Pd", "Pd", "Pd", "Pd", "Pd", "Pd", "Pd", "Pd", "Pd", "Pd", "Pd", "Pd", "Pd", "Pd", "Pd", "Pd", "Pd", "Pd", "Pd", "Pd", "Pd", "Pd", "Pd", "Pd", "Pd", "Pd", "Pd", "Pd"], "positions_angstrom": [[-4.642, -8.372, 5.8], [-4.642, -3.177, 5.8], [-4.642, -13.567, 5.8], [-0.802, -9.812, 5.801], [-0.802, -4.616, 5.801], [-0.802, -15.007, 5.801], [-6.541, -9.176, 5.5], [-6.541, -3.981, 5.5], [-6.541, -14.371, 5.5], [-2.702, -9.008, 5.501], [-2.702, -3.813, 5.501], [-2.702, -14.203, 5.501], [-4.028, -6.5, 6.342], [-4.028, -1.305, 6.342], [-4.028, -11.696, 6.342], [-0.188, -6.488, 6.342], [-0.188, -1.293, 6.342], [-0.188, -11.684, 6.342], [-5.946, -5.66, 6.638], [-5.946, -0.465, 6.638], [-5.946, -10.856, 6.638], [-2.106, -7.328, 6.638], [-2.106, -2.133, 6.638], [-2.106, -12.524, 6.638], [-3.294, -10.022, 7.41], [-3.294, -4.827, 7.41], [-3.294, -15.217, 7.41], [-7.132, -8.162, 7.411], [-7.132, -2.967, 7.411], [-7.132, -13.358, 7.411], [-4.407, -7.373, 8.35], [-4.407, -2.178, 8.35], [-4.407, -12.568, 8.35], [-0.568, -5.616, 8.35], [-0.568, -0.42, 8.35], [-0.568, -10.811, 8.35], [-5.637, -9.985, 9.237], [-5.637, -4.79, 9.237], [-5.637, -15.181, 9.237], [-1.797, -8.198, 9.237], [-1.797, -3.002, 9.237], [-1.797, -13.393, 9.237], [-3.704, -9.118, 9.292], [-3.704, -3.923, 9.292], [-3.704, -14.313, 9.292], [-7.544, -9.065, 9.292], [-7.544, -3.87, 9.292], [-7.544, -14.261, 9.292], [-1.036, -6.494, 10.202], [-1.036, -1.299, 10.202], [-1.036, -11.689, 10.202], [-4.876, -6.494, 10.202], [-4.876, -1.299, 10.202], [-4.876, -11.689, 10.202], [-2.965, -5.617, 10.249], [-2.965, -0.422, 10.249], [-2.965, -10.812, 10.249], [-6.804, -7.371, 10.249], [-6.804, -2.176, 10.249], [-6.804, -12.566, 10.249], [-0.284, -9.973, 11.182], [-0.293, -4.778, 11.18], [-0.295, -15.163, 11.183], [-4.13, -8.209, 11.184], [-4.127, -3.021, 11.175], [-4.136, -13.405, 11.184], [-1.554, -7.359, 12.068], [-1.548, -2.16, 12.063], [-1.562, -12.556, 12.068], [-5.375, -5.633, 12.079], [-5.391, -0.429, 12.058], [-5.384, -10.824, 12.07], [-2.708, -10.024, 12.98], [-2.702, -4.803, 13.008], [-2.727, -15.212, 12.976], [-6.535, -8.175, 13.0], [-6.54, -2.96, 12.976], [-6.562, -13.363, 12.982], [-0.774, -9.096, 12.993], [-0.773, -3.888, 12.983], [-0.799, -14.284, 13.008], [-4.619, -9.099, 13.008], [-4.623, -3.897, 13.013], [-4.633, -14.279, 13.006], [-4.336, -6.386, 15.786], [-4.413, -1.248, 15.677], [-4.366, -11.596, 15.824], [-0.478, -6.616, 15.669], [-0.542, -1.353, 15.767], [-0.527, -11.82, 15.71], [-7.597, -5.59, 13.937], [-7.666, -0.422, 13.945], [-7.634, -10.829, 13.948], [-3.794, -7.348, 13.911], [-3.817, -2.147, 13.911], [-3.782, -12.532, 13.922], [-5.136, -9.923, 14.83], [-5.199, -4.73, 14.828], [-5.227, -15.117, 14.795], [-1.336, -8.318, 14.802], [-1.328, -3.008, 14.77], [-1.41, -13.494, 14.814], [-6.202, -7.405, 15.578], [-6.225, -2.207, 15.528], [-6.219, -12.561, 15.557], [-2.317, -5.666, 15.55], [-2.414, -0.447, 15.591], [-2.325, -10.778, 15.583], [-6.602, -14.275, 17.441], [-11.416, -13.507, 16.582], [-8.954, -12.322, 17.594], [-7.316, -16.938, 17.687], [-12.087, -16.065, 17.565], [-9.317, -14.997, 17.716], [-7.513, -19.938, 16.67], [-4.921, -18.858, 17.516], [-9.842, -17.918, 17.514], [-8.207, -22.494, 17.659], [-5.284, -21.56, 17.638], [-10.383, -20.518, 17.82], [-8.738, -25.129, 17.517], [-6.015, -24.404, 17.658], [-11.142, -23.784, 16.591], [-6.413, -27.02, 17.789], [-11.505, -26.281, 17.698], [-8.27, -13.819, 19.835], [-5.58, -13.011, 19.794], [-10.61, -12.101, 19.805], [-8.847, -16.605, 19.873], [-6.082, -15.73, 19.795], [-11.086, -14.797, 19.78], [-9.189, -19.346, 19.835], [-6.543, -18.478, 19.783], [-11.515, -17.574, 19.788], [-9.76, -22.15, 19.843], [-7.026, -21.195, 19.752], [-12.042, -20.3, 19.886], [-10.266, -24.876, 19.762], [-7.532, -23.941, 19.843], [-4.763, -23.08, 19.801], [-8.005, -26.644, 19.865], [-5.248, -25.8, 19.907], [-9.993, -13.553, 22.005], [-7.283, -12.636, 22.005], [-4.573, -11.72, 22.005], [-10.445, -16.304, 22.005], [-7.734, -15.387, 22.005], [-5.024, -14.47, 22.005], [-10.896, -19.054, 22.005], [-8.186, -18.137, 22.005], [-5.476, -17.22, 22.005], [-11.348, -21.804, 22.005], [-8.638, -20.888, 22.005], [-5.928, -19.971, 22.005], [-11.8, -24.555, 22.005], [-9.09, -23.638, 22.005], [-6.379, -22.721, 22.005], [-9.541, -26.388, 22.005], [-6.831, -25.472, 22.005], [-6.68, -14.164, 24.252], [-11.649, -13.248, 24.252], [-8.939, -12.331, 24.252], [-7.132, -16.915, 24.252], [-12.101, -15.998, 24.252], [-9.391, -15.081, 24.252], [-7.584, -19.665, 24.252], [-4.874, -18.748, 24.252], [-9.842, -17.832, 24.252], [-8.036, -22.416, 24.252], [-5.325, -21.499, 24.252], [-10.294, -20.582, 24.252], [-8.487, -25.166, 24.252], [-5.777, -24.249, 24.252], [-10.746, -23.332, 24.252], [-6.229, -27.0, 24.252], [-11.197, -26.083, 24.252]]}, "structure_relaxed_by_DFT": {"cell_angstrom": [[-7.679, 0.0, 0.0], [0.0, -15.585, 0.0], [0.0, 0.0, 29.752]], "elements": ["W", "W", "W", "W", "W", "W", "C", "C", "C", "C", "C", "C", "C", "C", "C", "C", "C", "C", "W", "W", "W", "W", "W", "W", "W", "W", "W", "W", "W", "W", "W", "W", "W", "W", "W", "W", "W", "W", "W", "W", "W", "W", "C", "C", "C", "C", "C", "C", "C", "C", "C", "C", "C", "C", "W", "W", "W", "W", "W", "W", "W", "W", "W", "W", "W", "W", "W", "W", "W", "W", "W", "W", "W", "W", "W", "W", "W", "W", "C", "C", "C", "C", "C", "C", "C", "C", "C", "C", "C", "C", "W", "W", "W", "W", "W", "W", "W", "W", "W", "W", "W", "W", "W", "W", "W", "W", "W", "W", "Pd", "Pd", "Pd", "Pd", "Pd", "Pd", "Pd", "Pd", "Pd", "Pd", "Pd", "Pd", "Pd", "Pd", "Pd", "Pd", "Pd", "Pd", "Pd", "Pd", "Pd", "Pd", "Pd", "Pd", "Pd", "Pd", "Pd", "Pd", "Pd", "Pd", "Pd", "Pd", "Pd", "Pd", "Pd", "Pd", "Pd", "Pd", "Pd", "Pd", "Pd", "Pd", "Pd", "Pd", "Pd", "Pd", "Pd", "Pd", "Pd", "Pd", "Pd", "Pd", "Pd", "Pd", "Pd", "Pd", "Pd", "Pd", "Pd", "Pd", "Pd", "Pd", "Pd", "Pd", "Pd", "Pd", "Pd", "Pd"], "positions_angstrom": [[-4.642, -8.372, 5.8], [-4.642, -3.177, 5.8], [-4.642, -13.567, 5.8], [-0.802, -9.812, 5.801], [-0.802, -4.616, 5.801], [-0.802, -15.007, 5.801], [-6.541, -9.176, 5.5], [-6.541, -3.981, 5.5], [-6.541, -14.371, 5.5], [-2.702, -9.008, 5.501], [-2.702, -3.813, 5.501], [-2.702, -14.203, 5.501], [-4.028, -6.5, 6.342], [-4.028, -1.305, 6.342], [-4.028, -11.696, 6.342], [-0.188, -6.488, 6.342], [-0.188, -1.293, 6.342], [-0.188, -11.684, 6.342], [-5.946, -5.66, 6.638], [-5.946, -0.465, 6.638], [-5.946, -10.856, 6.638], [-2.106, -7.328, 6.638], [-2.106, -2.133, 6.638], [-2.106, -12.524, 6.638], [-3.294, -10.022, 7.41], [-3.294, -4.827, 7.41], [-3.294, -15.217, 7.41], [-7.132, -8.162, 7.411], [-7.132, -2.967, 7.411], [-7.132, -13.358, 7.411], [-4.407, -7.373, 8.35], [-4.407, -2.178, 8.35], [-4.407, -12.568, 8.35], [-0.568, -5.616, 8.35], [-0.568, -0.42, 8.35], [-0.568, -10.811, 8.35], [-5.637, -9.985, 9.237], [-5.637, -4.79, 9.237], [-5.637, -15.181, 9.237], [-1.797, -8.198, 9.237], [-1.797, -3.002, 9.237], [-1.797, -13.393, 9.237], [-3.704, -9.118, 9.292], [-3.704, -3.923, 9.292], [-3.704, -14.313, 9.292], [-7.544, -9.065, 9.292], [-7.544, -3.87, 9.292], [-7.544, -14.261, 9.292], [-1.036, -6.494, 10.202], [-1.036, -1.299, 10.202], [-1.036, -11.689, 10.202], [-4.876, -6.494, 10.202], [-4.876, -1.299, 10.202], [-4.876, -11.689, 10.202], [-2.965, -5.617, 10.249], [-2.965, -0.422, 10.249], [-2.965, -10.812, 10.249], [-6.804, -7.371, 10.249], [-6.804, -2.176, 10.249], [-6.804, -12.566, 10.249], [-0.294, -9.969, 11.15], [-0.299, -4.772, 11.149], [-0.301, -15.163, 11.158], [-4.133, -8.213, 11.16], [-4.138, -3.027, 11.151], [-4.145, -13.411, 11.155], [-1.56, -7.326, 12.087], [-1.563, -2.134, 12.075], [-1.558, -12.529, 12.092], [-5.399, -5.656, 12.087], [-5.404, -0.466, 12.076], [-5.401, -10.862, 12.103], [-2.711, -10.004, 12.963], [-2.716, -4.788, 12.989], [-2.736, -15.206, 12.958], [-6.541, -8.195, 12.994], [-6.568, -2.97, 12.959], [-6.559, -13.399, 12.97], [-0.8, -9.087, 12.979], [-0.803, -3.89, 12.964], [-0.824, -14.288, 12.996], [-4.636, -9.104, 12.994], [-4.658, -3.905, 12.992], [-4.641, -14.289, 12.986], [-4.311, -6.434, 15.749], [-4.434, -1.297, 15.658], [-4.3, -11.646, 15.764], [-0.44, -6.54, 15.658], [-0.571, -1.352, 15.749], [-0.522, -11.787, 15.681], [-7.596, -5.624, 13.859], [-7.708, -0.455, 13.899], [-7.668, -10.871, 13.85], [-3.793, -7.32, 13.856], [-3.856, -2.131, 13.841], [-3.776, -12.503, 13.846], [-5.077, -9.927, 14.837], [-5.162, -4.756, 14.823], [-5.192, -15.146, 14.781], [-1.296, -8.259, 14.797], [-1.322, -3.013, 14.774], [-1.385, -13.462, 14.818], [-6.204, -7.4, 15.529], [-6.26, -2.221, 15.479], [-6.198, -12.518, 15.48], [-2.313, -5.67, 15.512], [-2.459, -0.451, 15.555], [-2.31, -10.753, 15.527], [-6.652, -14.212, 17.35], [-11.385, -13.549, 16.504], [-8.969, -12.354, 17.532], [-7.282, -16.869, 17.626], [-12.131, -16.047, 17.512], [-9.354, -15.021, 17.667], [-7.438, -19.983, 16.58], [-4.879, -18.84, 17.44], [-9.777, -17.891, 17.48], [-8.238, -22.509, 17.604], [-5.21, -21.578, 17.57], [-10.366, -20.464, 17.755], [-8.718, -25.157, 17.472], [-6.004, -24.377, 17.581], [-11.085, -23.83, 16.548], [-6.464, -26.968, 17.73], [-11.536, -26.333, 17.606], [-8.276, -13.823, 19.762], [-5.592, -12.99, 19.692], [-10.629, -12.083, 19.722], [-8.836, -16.598, 19.805], [-6.081, -15.707, 19.731], [-11.1, -14.778, 19.71], [-9.162, -19.341, 19.762], [-6.541, -18.485, 19.683], [-11.512, -17.568, 19.706], [-9.765, -22.143, 19.767], [-7.025, -21.204, 19.654], [-12.051, -20.287, 19.799], [-10.282, -24.85, 19.655], [-7.53, -23.956, 19.76], [-4.762, -23.07, 19.731], [-8.038, -26.651, 19.794], [-5.229, -25.787, 19.826], [-9.972, -13.55, 21.912], [-7.261, -12.633, 21.912], [-4.551, -11.716, 21.912], [-10.423, -16.3, 21.912], [-7.713, -15.383, 21.912], [-5.003, -14.466, 21.912], [-10.875, -19.05, 21.912], [-8.165, -18.134, 21.912], [-5.454, -17.217, 21.912], [-11.326, -21.801, 21.912], [-8.616, -20.884, 21.912], [-5.906, -19.967, 21.912], [-11.778, -24.551, 21.912], [-9.068, -23.634, 21.912], [-6.358, -22.718, 21.912], [-9.52, -26.385, 21.912], [-6.81, -25.468, 21.912], [-6.659, -14.161, 24.159], [-11.628, -13.244, 24.159], [-8.918, -12.327, 24.159], [-7.111, -16.911, 24.159], [-12.079, -15.994, 24.159], [-9.369, -15.078, 24.159], [-7.562, -19.662, 24.159], [-4.852, -18.745, 24.159], [-9.821, -17.828, 24.159], [-8.014, -22.412, 24.159], [-5.304, -21.495, 24.159], [-10.273, -20.578, 24.159], [-8.466, -25.162, 24.159], [-5.756, -24.246, 24.159], [-10.724, -23.329, 24.159], [-6.207, -26.996, 24.159], [-11.176, -26.079, 24.159]]}, "work_of_adhesion_is_capped": "The calculated work to part is larger than the metal's own work of cohesion, so the work of adhesion is the latter. The work to part is the interface's, and a margin of under about 0.1 J/m² doesn't settle which would break first.", "run_times": ["search of a film's placings with PET-MAD (176 atoms): 149 s on 16 vCPUs (AMD EPYC).", "r²SCAN+rVV10 relaxation of a slab, 5 runs (68 to 176 atoms): 74 to 3,137 s each on 16 vCPUs (AMD EPYC, Intel Xeon)."]}